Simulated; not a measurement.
{"formula": "SnN2S2", "space_group": "C2/m", "property": "effective masses", "method": {"name": "r²SCAN+rVV10 without spin–orbit coupling or phonons, as the bare bands' conductivity masses, averaged over each edge's carriers at 300 K", "program": "The DFT code and BoltzTraP2 26.3.1", "known_error": "In our tests against HSE06 with spin–orbit coupling, r²SCAN's mean masses were 8% off for the electrons of 12 semiconductors and 13% off for the holes of nine, which were mostly too light."}, "notes": ["The layers lie in the ab plane.", "A carrier's mass is the harmonic mean over directions.", "The distance to the next band is the least at one k-point, among the states within 0.1 eV of the edge.", "Values are capped at 50 mₑ. A heavier mass is only rough, and the interpolation's noise can make it far too light.", "Coordinates of k are in the reciprocal axes of the conventional cell.", "The remaining notes are on the crystal's structure and ground state.", "The gap in r²SCAN+rVV10 is typically 20 to 30% too narrow, by our tests."], "structure": {"cell": {"a": 6.34, "b": 3.655, "c": 9.993, "beta": 107.83}, "sites": [["Sn", "2a", 0, 0, 0], ["N", "4i", 0.0787, 0, 0.5425], ["S", "4i", 0.4075, 0, 0.1539]], "relaxed_in": "r²SCAN+rVV10", "starting_structure": "a calculated one from the Alexandria database"}, "values": {"electron_mass_mₑ": 0.59, "electron_masses_by_direction_mₑ": {"along a": 0.36, "along b": 0.43, "normal to the ab plane": "over 50"}, "electron_mass_within_layers_mₑ": 0.39, "electron_density_of_states_mass_mₑ": 2.3, "effective_density_of_conduction_states_at_300_K_per_cm3": 8.9e+19, "conduction_bottom_at": "zone-boundary point k = (0.5, 0.5, 0)", "distance_to_the_next_conduction_band_eV": 2.36, "hole_mass_mₑ": 0.83, "hole_masses_by_direction_mₑ": {"along b": 0.47, "along a": 0.68, "normal to the ab plane": 45}, "hole_mass_within_layers_mₑ": 0.55, "hole_density_of_states_mass_mₑ": 5.7, "effective_density_of_valence_states_at_300_K_per_cm3": 3.4e+20, "valence_top_at": "near k = (0.28, 0, −0.35)", "distance_to_the_next_valence_band_eV": 0.05}, "ground_state": {"method": "r²SCAN+rVV10", "program": "dft", "energy_above_hull_meV_per_atom": 11, "magnetic_order": "none"}, "notes_on_the_results": {"notes": ["Electrons, whose edge lies at the zone-boundary point k = (0.5, 0.5, 0): 0.36 mₑ along a, 0.43 along b and 52 normal to the ab plane, with a harmonic mean of 0.59. Within the layers the mass runs from 0.36 mₑ along a to 0.43 along b, with a harmonic mean of 0.39. Their density-of-states mass, with all bands and valleys, is 2.33 mₑ. At the edge's own wavevector, the next band lies 2.60 eV higher. Among the states within 0.1 eV of the edge, that vertical distance falls to about 2.36 eV.", "The remaining notes are on the crystal's structure and ground state.", "The crystal's relaxation began in space group P-1 with 5 atoms in the primitive cell, and ended within 0.03 Å of the higher symmetry of space group C2/m."]}, "run_times": {"this_property": ["r²SCAN+rVV10 single point with band energies, 5 runs (5 atoms, 112 k-points): from 6 s (bands at 266 k-points) to 8 s (bands at 270 k-points) on 16 vCPUs (AMD EPYC), summing to 34 s.", "r²SCAN+rVV10 single point with band energies (5 atoms, 112 k-points, bands at 1 k-point): 6 s on 4 vCPUs (AMD EPYC).", "BoltzTraP2, band interpolation and Boltzmann transport (5 atoms, 3 bands, 780 irreducible k-points): 20 s on 4 vCPUs (AMD EPYC).", "Together these used 11 vCPU-minutes."]}}